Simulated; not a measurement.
{"step": "Co(tmeda)Cl2* → Co(CH3N(CH3)CH2CHN(CH3)CH3)Cl2* + H*", "covered_by": "Co*, 9 in the cell, or 6.1 a nm²", "abbreviations": {"tmeda": "tetramethylethylenediamine, C6H16N2"}, "face": "CoSi₂(111)", "about": "Part of a network of reactions for the thermal atomic layer deposition of CoSi2 on itself. The slab was cut from the crystal at rev-vdW-DF2's lattice (a = 5.349 Å), and is 10.7 Å thick, with its lowest 50% of atoms held and Si outermost. In rev-vdW-DF2 it had the lowest surface energy of 18 endings of 9 low-index faces that aren't polar, each in its smallest cell, at chemical potentials midway between those of the film's equilibria with its two neighbouring solids. In rev-vdW-DF2's tests of this slab with Cl, CO and an adatom, a finer k-mesh than the energies' moved an energy of adsorption by up to 0.02 eV (1.6%), a wider cell (where the site was the same) by 0.01 eV (1.2%), and more held layers by 0.09 eV (7.5%), where the percentages are of those energies' mean size.", "method": "Plane-wave PAW DFT in our DFT code. rev-vdW-DF2 made the structures and vibrations, from starts that learned potentials proposed, and r²SCAN+rVV10, optB88-vdW and RPBE are single points on those structures. optB88-vdW is close kin to rev-vdW-DF2, so their agreement shows little. RPBE has no dispersion, so it binds large fragments too weakly, to the slab and to each other. A star marks what is adsorbed. Energies are electronic, with no zero-point energy unless they say so. PET-MAD ran with D3 dispersion. The slab is Co48Si96, with its lowest 72 atoms held, in a cell of 1.49 nm² by 30 Å, with a dipole correction. Its k-mesh is 2×2 shifted for structures and 3×3 shifted for energies, which are extrapolated from a Gaussian smearing of 0.2 eV. Each energy had a search for lower electronic states. rev-vdW-DF2's also tested for a magnet, and the other methods have spin only where it found one. But r²SCAN+rVV10, which favours magnets, was tried with spin on this layer in any case. In a bond or a structure the slab's atoms are marked (s) and the layer's (l), and z is from the slab's highest atom under the layer alone. Atoms count as bonded within 1.22 times the sum of their covalent radii plus 0.1 Å, and hollows of different stacking aren't told apart. Wavenumbers are with the slab held still, so by the reduced mass the stretch of a bond to one of its atoms is too low, by up to about half where that atom is much the lighter. The layer is held still too, so the stretch of a heavy atom's bond to one of its light atoms can be several times too low. The layer serves as the surface. Its atoms stay near their places in the lowest arrangement found in which all touch the slab, and none of the slab's moves by over about 1.8 Å. Each energy is taken against that layer alone. Whatever the equation names is added to the whole layer. Whether such a layer would form, or last at a process's temperature, isn't tested here. Each reactant and product is at its lowest found, in a cell of its own with the whole layer.", "the_layer_alone_in_rev-vdW-DF2": {"copies_by_their_bonds": {"Co to 3 Co and 4 Si": 9}}, "search": "The learned potential PET-MAD began 18 scans and 40 guesses with the bonds half made, and refined the lowest. DFT tried 1 of its lowest paths, and a lower one may exist. Moves between sites are taken to be faster than the step.", "known_errors": ["Against 15 barriers of small molecules on Ru, Rh, Ir and NiAl, derived from measurements (three are those of functionals that match molecular beams, one of them RPBE), the mean absolute error was 0.41 eV (46% of the mean size) in rev-vdW-DF2, 0.50 (55%) in r²SCAN+rVV10, 0.35 (39%) in optB88-vdW and 0.16 (18%) in RPBE. On average rev-vdW-DF2 put the 7 from the gas 0.56 eV (77%) too low, the 5 splittings on the surface 0.29 eV (31%) too low and the 3 recombinations 0.28 eV (22%) too high. In rev-vdW-DF2, 29 differences between them of over 0.2 eV (0.87 on average) were 58% off, and 86% had the right sign. So rev-vdW-DF2 missed our pass mark (0.2 eV and 25%, with differences under 50% off and 85% right in sign). RPBE met it. Trends between faces are barely tested. No measured case had a halogen, a precursor or a large ligand, or was on Mo or a silicide.", "In all 26 whole reactions that were checked against tabulated enthalpies (of metal halides, carbonyls and RuO₄), all four methods put the way from the gaseous precursor to the film too far uphill, by a mean 1.6 to 1.9 eV a molecule (47% to 57% of the mean size). Their spread doesn't show this error, and how it's shared among the steps is unknown.", "That check is of clean faces. Among spectators only two values were checked, water's binding among O on Ru and CO's barrier to burning among O on Rh (with 0.44 of a layer, against the measured 0.5), and the mean absolute error was 0.18 eV (20% of the mean size) in rev-vdW-DF2, 0.33 (37%) in r²SCAN+rVV10, 0.18 (21%) in optB88-vdW and 0.27 (30%) in RPBE. These are too few for a pass.", "A lower arrangement may exist. A fragment that is no step's reactant has seldom had such a start.", "Of 161 random states and tops on covered faces, a search twice as long from another seed found one lower by over 0.1 eV for 29 (18%), by 1.12 eV at most, and only a higher one for 25. It found one for 1 of the 2 that had none.", "In 14 random cases with no spin in the narrower cells, VASP's r²SCAN+rVV10 gave the saddles' heights over their two ends within 0.008 eV of this program's on average (1.0% of their mean size), and 0.04 eV at worst."], "outcome": "The top is a saddle that was converged on DFT's forces, with a negative curvature along its mode. DFT relaxations from its two sides gave the structures before and after it. Those could stop at 0.05 eV/Å, so either may be a shelf and no true minimum.", "top_above_the_reactants_eV": {"covered": {"rev-vdW-DF2": 1.25, "r²SCAN+rVV10": 1.51, "optB88-vdW": 1.35, "RPBE": 1.66, "range": "0.41 eV, 28% of their mean size (0.26 eV without RPBE)"}}, "top_above_the_free_molecule_eV": {"covered": {"rev-vdW-DF2": -1.34, "r²SCAN+rVV10": -1.03, "optB88-vdW": -1.28, "RPBE": 1.2, "range": "2.54 eV, 209% of their mean size (0.31 eV without RPBE)", "signs": "differ, but only by RPBE's"}}, "rates": {"about": "By transition-state theory, at kT/h over the highest in free energy of the top and the two sides, with no tunnelling, diffusion or count of equivalent paths. Where two fragments meet, a constant is per site, and is to be multiplied by both coverages. The adsorbate's atoms vibrate harmonically on a rigid slab, with imaginary modes and those under 50 cm⁻¹ raised to that, which understates the entropy of what is loosely bound. They leave out the layer's own vibrations and the entropy of its arrangements. The products apart have no energy here, so no rise to them is counted.", "°C": [200, 300, 400], "forward": {"rev-vdW-DF2_zero_point_change_to_the_top_eV": -0.12, "rev-vdW-DF2_prefactor_over_the_top_at_300_°C_per_s": "5.0e+11", "log10_rate_constant_per_s": {"rev-vdW-DF2": [-0.3, 1.8, 3.3], "r²SCAN+rVV10": [-3.1, -0.5, 1.3], "optB88-vdW": [-1.4, 0.9, 2.5], "RPBE": [-4.7, -1.9, 0.2], "range": [4.4, 3.7, 3.1], "range_without_RPBE": [2.8, 2.3, 2.0]}}, "from_the_gas": {"about": "Of an ideal gas that is trapped at every collision, and then either leaves or takes this step, on 15 sites a nm².", "collisions_per_site_and_s_at_10_Pa": [5100.0, 4700.0, 4300.0], "log10_chance_per_collision": {"rev-vdW-DF2": [0.0, 0.0, 0.0], "r²SCAN+rVV10": [0.0, 0.0, -0.1], "optB88-vdW": [0.0, 0.0, 0.0], "RPBE": [-20.0, -17.8, -16.2], "range": [20.0, 17.8, 16.2], "range_without_RPBE": [0.0, 0.0, 0.1]}}}, "in_rev-vdW-DF2": {"apart": {"Co(tmeda)Cl2*": "Co to 2 Co and 1 Si; Cl to 2 Co and 1 Si; Cl to 1 Co"}, "along_the_path": {"before": {"eV_against_the_top_on_the_structures_mesh": -0.96, "parting_C14–H15_Å": 1.11, "bonded": "Co to 1 Si; Cl to 1 Co (×2)"}, "top": {"eV_against_the_top_on_the_structures_mesh": 0.0, "parting_C14–H15_Å": 1.56, "bonded": "Co to 1 Si; C to 1 Co; H to 1 Co; Cl to 1 Co (×2)"}, "after": {"eV_against_the_top_on_the_structures_mesh": -0.27, "parting_C14–H15_Å": 2.63, "bonded": "Co to 1 Si; C to 1 Co; H to 2 Co and 1 Si; Cl to 1 Co (×2)"}}, "at_the_top": {"bonds_to_the_slab_Å": {"Co1–Si(s)": [2.39], "C14–Co(l)": [2.15], "H15–Co(l)": [1.5], "Cl26–Co(l)": [2.26], "Cl27–Co(l)": [2.24]}, "own_bonds_Å": {"Co1–N6": 2.08, "C2–N6": 1.48, "N6–C7": 1.49, "N6–C11": 1.5, "C11–C14": 1.52, "Co1–N17": 2.06, "C14–N17": 1.49, "N17–C18": 1.49, "N17–C22": 1.49, "Co1–Cl26": 2.26, "Co1–Cl27": 2.24}, "bader_charge_e": -0.45, "bader_charges_e": {"Co1": 0.65, "C2": 0.28, "N6": -0.91, "C7": 0.28, "C11": 0.29, "C14": 0.13, "N17": -0.91, "C18": 0.27, "C22": 0.28, "Cl26": -0.51, "Cl27": -0.52}, "work_function_eV": {"the_layer_alone": 4.77, "with_it": 3.64}, "moment_of_the_cell_μB": 0.5, "wavenumbers_cm-1": "656i 39 45 73 107 117 143 147 165 176 184 197 206 212 232 235 247 260 290 295 307 315 327 350 425 450 460 483 510 520 563 654 766 842 916 925 952 978 996 1028 1065 1072 1109 1134 1147 1155 1189 1207 1212 1256 1275 1325 1369 1376 1400 1405 1413 1420 1428 1431 1439 1440 1447 1461 1483 1936 2798 2899 2908 2909 2924 2925 2967 3012 3016 3023 3039 3057 3062 3075 3113", "structure_Å": "Co1 0.00 0.00 2.50; C2 -1.34 2.81 2.51; H3 -0.35 3.27 2.48; H4 -1.71 2.67 1.48; H5 -2.04 3.48 3.05; N6 -1.27 1.50 3.19; C7 -0.81 1.82 4.58; H8 -0.53 0.92 5.13; H9 0.08 2.45 4.50; H10 -1.60 2.37 5.13; C11 -2.63 0.87 3.17; H12 -3.33 1.50 2.60; H13 -3.03 0.84 4.21; C14 -2.59 -0.53 2.58; H15 -2.85 -1.34 1.27; H16 -3.55 -1.02 2.85; N17 -1.46 -1.28 3.19; C18 -1.44 -2.69 2.71; H19 -1.18 -2.72 1.65; H20 -2.43 -3.14 2.87; H21 -0.68 -3.25 3.27; C22 -1.57 -1.40 4.67; H23 -0.62 -1.80 5.06; H24 -1.78 -0.45 5.15; H25 -2.38 -2.11 4.92; Cl26 1.48 -1.71 2.53; Cl27 1.70 1.46 2.57; Si(s) 0.13 -0.34 0.14; Co(l) -2.09 -0.31 0.49; Co(l) 1.32 -2.25 0.34; Co(l) 1.29 1.56 0.37"}}, "notes": ["The clean face's top is no saddle."], "doubts": ["Some of these results are doubtful; see the notes after them."], "notes_on_the_results": {"doubts": ["In rev-vdW-DF2 1 of 4 starts of Co(tmeda)Cl2* didn't stay as they were. The lowest of those became Co(tmeda)* + 2 Cl*, 0.61 eV below the given state, which may be short-lived.", "The layer alone has a moment in r²SCAN+rVV10 that differs from rev-vdW-DF2's by over 2 μB, so that energy may include the slab's own magnetism."]}, "run_times": ["a search for a fragment's layers with the learned potential PET-MAD (179 atoms): 6,278 s on 16 vCPUs (AMD EPYC).", "anneals by molecular dynamics, and relaxations with a learned potential, and not DFT (153 atoms): 101 s on one shared H100.", "relaxations with a learned potential, and not DFT (153 atoms): 1 s on one shared H100.", "rev-vdW-DF2 relaxation of a slab in our DFT code, 4 runs (153 atoms): 255 to 503 s each on 16 vCPUs (AMD EPYC, Intel Xeon).", "rev-vdW-DF2 single point on a slab in our DFT code, with a search for lower electronic states, 3 runs (153 atoms): 82 to 1,539 s each on 16 vCPUs (AMD EPYC, Intel Xeon).", "a search for a fragment's poses with the learned potential PET-MAD (180 atoms): 2,507 s on 16 vCPUs (Intel Xeon).", "a search for a step's saddles with the learned potential PET-MAD (180 atoms): 2,721 s on 16 vCPUs (Intel Xeon).", "rev-vdW-DF2 search for a saddle and its ends in our DFT code, with the learned potential PET-MAD choosing the steps (180 atoms): 6,358 s on 16 vCPUs (Intel Xeon).", "r²SCAN+rVV10 single point on a slab in our DFT code, with a search for lower electronic states (153 atoms): 297 s on 16 vCPUs (AMD EPYC).", "optB88-vdW single point on a slab in our DFT code, with a search for lower electronic states (153 atoms): 361 s on 16 vCPUs (Intel Xeon).", "RPBE single point on a slab in our DFT code, with a search for lower electronic states (153 atoms): 279 s on 16 vCPUs (Intel Xeon).", "r²SCAN+rVV10 single point on a slab in our DFT code, with a search for lower electronic states, 2 runs (153 to 180 atoms): 686 to 7,639 s each on 32 vCPUs (AMD EPYC, Intel Xeon).", "rev-vdW-DF2 single point on a slab in our DFT code, with a search for lower electronic states (180 atoms): 888 s on 32 vCPUs (AMD EPYC).", "optB88-vdW single point on a slab in our DFT code, with a search for lower electronic states (180 atoms): 531 s on 32 vCPUs (AMD EPYC).", "RPBE single point on a slab in our DFT code, with a search for lower electronic states (180 atoms): 790 s on 32 vCPUs (AMD EPYC).", "rev-vdW-DF2 force constants of an adsorbate by finite differences in our DFT code, 5 runs (180 atoms): 1,965 to 3,421 s each on 16 vCPUs (AMD EPYC, Intel Xeon)."]}